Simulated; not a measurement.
{"title": "Selective deposition: binding and first reactions of RuO₄ [ruthenium tetroxide] on hydroxylated monoclinic ZrO₂(-111), with 4.5 bridging OH per nm²", "notation": "A star marks what is bound to the surface.", "series": [{"series": "Selective deposition: RuO₄ [ruthenium tetroxide] on each surface", "what_changes": "the surface"}, {"series": "Selective deposition: each precursor on hydroxylated monoclinic ZrO₂(-111), with 4.5 bridging OH per nm²", "what_changes": "the precursor"}], "method": {"slab": "The slab was cut from the bulk crystal, with 3 trilayers, of which the lowest is held. Water was split on it, at places that were sought with the learned potential PET-MAD and ranked in r²SCAN+rVV10. Its back has the same ending, which is held too. For this record DFT relaxed all but the 45 held atoms of the slab's 126 (Zr₃₆H₁₂O₇₈), in a periodic cell of 11.97 by 12.18 Å at 114° (1.33 nm²) that is 27.5 Å high.", "dft": "Plane-wave PAW DFT, with a cutoff of 540 eV (around which the plane waves fade out), the Γ point alone, Gaussian smearing of 0.01 eV and a dipole correction. Each gas is one molecule in a box, at the same cutoff. Structures were converged on r²SCAN+rVV10's own forces, to 0.03 eV/Å unless a doubt says otherwise, by our optimiser, in which a learned potential only chooses the next point. Each energy is then a single point with a search for lower electronic states, magnetic ones included. The values in HSE06-D3(BJ), optB88-vdW and rev-vdW-DF2 are such single points on r²SCAN+rVV10's structures, and not those methods' own minima or saddles. ωB97M-V was run only where r²SCAN+rVV10 gives the slab a gap of over 1.2 eV in all the states concerned.", "search_for_poses": "Poses of the whole molecule were proposed by the learned potential PET-MAD-S 1.6.0 and another learned potential, from 208 starts and by brief heating. DFT relaxed 6 of the lowest. The bound state is the lowest that stayed whole, of those and of the reactions' own starts, and a lower one may exist.", "search_for_reactions": "The sorts of reaction were chosen by rule, from the molecule's groups and the face's sites. Each was searched with the potential PET-MAD (PET-MAD-S 1.6, learned from r²SCAN without spin), with D3(BJ) added, from many docked starts at a few sites of each kind and from the lowest poses, by climbing from half-made bonds and by driving them. A second search with a learned potential proposed further paths. DFT followed the likeliest paths of the likeliest sorts, going by their tops and by how firmly their products are held. A product is its own path's, and a lower one may lie at another site. A saddle has a negative curvature in DFT, and was followed down on both sides. No barrier was searched for between the gas, the bound state and a path's own start. A lower path, or another reaction altogether, may exist.", "warnings": "The optimiser's points go through the program's interface for dynamics, which can warn of a trajectory's energy whenever the search jumps to an unrelated structure. A real change of electronic state at a given structure shows against its single point, and is then listed as a doubt.", "states": "All of these are r²SCAN+rVV10's, unless a key names another method. An atom's number is its place in the cell, and a bonded neighbour is any atom within about 1.3 times the sum of the covalent radii, which at a saddle can be a mere contact. Energies count from the surface before the step, with any arriving gas far away. An imaginary wavenumber is from DFT's curvature along a direction that the optimiser's model gave, so its size is a lower limit. A slab's gap and edges are those of the whole thin slab at its k-points, surface states and underside included, so they aren't the material's own. Where a molecule has no bound empty level, its LUMO is a state of its box. The dipole is the whole cell's, and is positive where its positive end is on top. Lists of vibrations hold the other atoms still, and so can give a smaller imaginary one. Positions are those of the molecule and the atoms that hold it, with the vacuum along +z."}, "known_errors": ["This method's transition states missed our check against measurements: r²SCAN+rVV10 put 18 of 19, mostly of small molecules on silicon and metals, lower against the gas than experiments do, and was off by 0.38 eV on average (76% of their mean size, or 3.7 decades in a rate at 250 °C), and rev-vdW-DF2 by 0.30 eV (59%). A second check judged r²SCAN+rVV10's mean errors by pass marks that we fixed beforehand. Its measurements are mostly of small molecules, and its desorptions mostly of weakly bound ones, near 200 K. The 55 free-energy barriers to desorption from metals were 22% off, mostly too high, which passes, but is no better than guessing one value for all (rev-vdW-DF2 was 30% off, mostly too low, and misses). Without Au and Ag r²SCAN+rVV10's error is 32%, which would miss. The 31 on bare oxides and graphite were 18% off, which passes (rev-vdW-DF2 was 29% off, and misses). The 20 prefactors of desorption were 1.5 decades off, mostly too high, which only just passes, but is no better than guessing one value for all. The 16 free-energy barriers to a first reaction on metals were 26% off, mostly too low, which misses (rev-vdW-DF2 was 26% off, mostly too low, and misses). The 14 free-energy barriers to a layer's decomposition on metals were 51% off, mostly too high, which misses, and is no better than guessing one value for all (rev-vdW-DF2 was 50% off, and misses). The worst was four times too high, in a perfect layer that left its fragments no free site, and 3 more layers gave no value. The 10 chances that a precursor reacts at a collision were 4.2 decades off, too high in 8, which misses, and is no better than guessing one value for all (rev-vdW-DF2 was 4.0 decades off, too high in 8, and misses). About half of those references are our estimates from the dose that saturates a face, whereas the calculation is for its best site. The 12 chances that H₂ or CH₄ reacts at a collision with a metal were 1.6 decades off, too high in 12, which passes (rev-vdW-DF2 was 1.0 decades off, too high in 10, and passes). The 43 full layers' densities were 27% off, which misses. On metals the outcome was right for 42 of 43 molecules that react on heating, and 18 of 27 that leave whole, which misses. Another 5 of its slowest cases hadn't ended. No rate was checked for a precursor of Mo, Ru or Hf, on a native oxide, or for any precursor on a layer.", "In r²SCAN+rVV10, 39 bound states moved by 0.02 eV on average (1% of the binding), and by 0.2 eV at most. The tops of 34 fastest reactions moved by 0.11 eV (11% of the barrier): four were lower by 0.1 to 0.5 eV, and three were higher, the worst by 0.8 and 1.2 eV. Once a slower reaction's top fell by 0.5 eV, which made it the fastest. Both searches share their potentials and their rules for sites, so they can miss the same path.", "Outside the rates, energies are electronic ones, extrapolated to no smearing, with no zero-point, thermal or entropy terms and no spin–orbit coupling. They hold for this slab and coverage, and the slab's size wasn't varied for this case.", "The face is one ideal slab, without steps, defects or impurities other than any that its description names, and it carries one such molecule in each cell.", "These are calculated steps on ideal slabs, and no forecast of whether or where a film grows, even where the methods agree. A rule that we built on such steps called 22 of 50 published cases of selective deposition rightly (44%), where always saying “no selectivity” gets 25."], "doubts": ["Some of these results are doubtful; see the notes after them."], "binding": {"value": {"quantity": "adsorption energy, which is negative where it binds. With its sign turned it's the barrier to desorption, if none lies in the way of adsorption", "eV": {"r²SCAN+rVV10": -1.44, "HSE06-D3(BJ)": -1.3, "optB88-vdW": -1.22, "rev-vdW-DF2": -1.08}, "agreement": "The slab's 4 methods with dispersion agree on the sign, and span 0.36 eV, or 25% of r²SCAN+rVV10's value."}, "relaxed_poses_above_the_lowest_in_r²SCAN+rVV10_eV": "0.00, 0.00, 0.06, 0.12, 0.20, 0.45. These are the relaxations' own energies, before any search for a lower magnetic state.", "held_by": "2 bonds between its O and the face's Zr, 2 bonds between its Ru and the face's O and 1 hydrogen bond between its O and the face's H", "shortest_distances_Å": {"its O to the face's Zr": 2.18, "its Ru to the face's O": 2.12, "its O to the face's H": 1.83}, "its_most_stretched_bond": "Ru–O, by 7%", "states": {"the surface alone": {"bonded_neighbours_Å": {"Zr100": "O79 1.98, O107 2.05, O94 2.09, O113 2.10, O109 2.22, O89 2.32", "Zr103": "O82 2.07, O86 2.14, O107 2.17, O114 2.19, O117 2.22, O111 2.27, O119 2.36"}, "bader_charges_e": {"Zr100": 2.64, "Zr103": 2.7}, "gap_eV": {"r²SCAN+rVV10": 4.43, "HSE06-D3(BJ)": 5.56}, "band_edges_from_the_vacuum_eV": {"r²SCAN+rVV10": {"highest_filled": -6.52, "lowest_empty": -2.09}, "HSE06-D3(BJ)": {"highest_filled": -7.22, "lowest_empty": -1.67}}, "dipole_e_Å": 0.0}, "the free molecule": {"bonded_neighbours_Å": {"Ru127": "O131 1.68, O128 1.68, O130 1.68, O129 1.68", "O130": "Ru127 1.68", "O131": "Ru127 1.68"}, "bader_charges_e": {"Ru127": 2.42, "O130": -0.61, "O131": -0.61}, "homo_lumo_gap_eV": {"r²SCAN+rVV10": 3.5, "HSE06-D3(BJ)": 4.49}}, "the bound molecule": {"bonded_neighbours_Å": {"Zr100": "O79 2.04, O113 2.08, O94 2.09, O109 2.15, O107 2.23, O130 2.28, O89 2.28", "Zr103": "O82 2.06, O111 2.08, O114 2.16, O131 2.18, O86 2.19, O117 2.20, O107 2.27", "Ru127": "O128 1.69, O129 1.71, O130 1.76, O131 1.79, O107 2.12, O119 2.24", "O130": "Ru127 1.76, Zr100 2.28", "O131": "Ru127 1.79, Zr103 2.18"}, "bader_charges_e": {"Zr100": 2.68, "Zr103": 2.7, "Ru127": 2.47, "O130": -0.79, "O131": -0.84, "sum over the atoms from the gas": -0.38}, "gap_eV": {"r²SCAN+rVV10": 1.15, "HSE06-D3(BJ)": 2.02}, "dipole_e_Å": -0.33}}, "vibrations": {"method": "r²SCAN+rVV10, harmonic, with imaginary wavenumbers written as negative", "moving_atoms": "H2O6Ru", "zero_point_energy_less_the_reactants_eV": 0.02, "wavenumbers_per_cm": [3836, 3563, 948, 896, 819, 796, 775, 740, 576, 518, 493, 456, 430, 412, 397, 388, 369, 350, 331, 298, 253, 212, 185, 150, 107, 83, 80]}, "positions_Å": "O79 -1.77 -0.81 12.48; O82 -0.21 2.81 13.19; O86 -3.01 3.60 13.53; O89 -3.80 0.08 13.73; O94 0.25 0.19 14.33; Zr100 -1.72 -0.49 14.49; Zr103 -1.19 3.70 14.76; O107 -2.08 1.63 15.07; O109 -0.49 -2.21 14.86; O111 0.17 5.26 14.75; O113 -3.01 -2.04 15.02; O114 -2.34 5.50 15.12; O117 0.59 2.77 15.64; O119 -4.15 1.81 16.43; Ru127 -2.06 1.55 17.19; O128 -2.92 1.62 18.64; O129 -0.42 1.34 17.64; O130 -2.30 -0.12 16.67; O131 -1.90 3.28 16.78"}, "reactions": [{"sort": "addition of the face's O–H to its oxo ligand", "equation": "O–H* + RuO₄ → O–RuO₃(OH)*", "reacting_bonds": {"where_the_path's_search_began": "at an O atom bonded to three Zr, with the proton of a neighbour, an OH bonded to two Zr", "bonds_to_form": ["H124–O128", "Ru127–O106"], "bonds_to_break": ["O120–H124"]}, "outcome": "One saddle was found on the path.", "doubts": ["Some of these results are doubtful; see the notes after them."], "values": [{"quantity": "barrier, from the bound molecule to the highest saddle", "eV": {"r²SCAN+rVV10": 1.02, "HSE06-D3(BJ)": 1.1, "optB88-vdW": 0.98, "rev-vdW-DF2": 0.95}, "agreement": "The slab's 4 methods with dispersion span 0.15 eV, or 15% of r²SCAN+rVV10's value."}, {"quantity": "energy of the highest saddle, from the reactants apart", "eV": {"r²SCAN+rVV10": -0.43, "HSE06-D3(BJ)": -0.2, "optB88-vdW": -0.24, "rev-vdW-DF2": -0.13}, "agreement": "The slab's 4 methods with dispersion agree on the sign, and span 0.30 eV, or 70% of r²SCAN+rVV10's value."}, {"quantity": "reaction energy with all the products on the surface, from the reactants apart", "eV": {"r²SCAN+rVV10": -1.24, "HSE06-D3(BJ)": -1.11, "optB88-vdW": -1.06, "rev-vdW-DF2": -0.91}, "agreement": "The slab's 4 methods with dispersion agree on the sign, and span 0.33 eV, or 27% of r²SCAN+rVV10's value."}], "states": [{"state": "the path's start", "is": "a minimum", "energy_eV": -1.37, "lengths_Å": {"H124–O128": 2.21, "Ru127–O106": 2.22, "O120–H124": 0.97}, "bonded_neighbours_Å": {"O106": "Zr101 2.18, Zr104 2.20, Zr99 2.23, Ru127 2.22", "O120": "H124 0.97, Ru127 2.10, Zr99 2.29", "H124": "O120 0.97", "Ru127": "O130 1.68, O129 1.73, O131 1.77, O128 1.78, O120 2.10, O106 2.22", "O128": "Ru127 1.78, Zr104 2.29"}, "bader_charges_e": {"O106": -1.29, "O120": -1.13, "H124": 0.58, "Ru127": 2.46, "O128": -0.81, "sum over the atoms from the gas": -0.43}, "gap_eV": {"r²SCAN+rVV10": 1.12, "HSE06-D3(BJ)": 1.99}, "dipole_e_Å": -0.28, "other_bonds_since_the_reactants": "Zr99–O131, Zr101–O129, Zr104–O128 and O120–Ru127 formed, and Zr104–O120 parted"}, {"state": "the saddle", "is": "a saddle", "energy_eV": -0.43, "lengths_Å": {"H124–O128": 1.16, "Ru127–O106": 2.19, "O120–H124": 1.28}, "angles_deg": {"O120–H124–O128": 134}, "imaginary_wavenumber_per_cm": 1261, "bonded_neighbours_Å": {"O106": "Zr101 2.17, Zr99 2.22, Zr104 2.31, Ru127 2.19", "O120": "Ru127 2.05, Zr99 2.17", "H124": "O128 1.16", "Ru127": "O130 1.68, O131 1.71, O129 1.72, O128 1.98, O120 2.05, O106 2.19", "O128": "H124 1.16, Ru127 1.98, Zr104 2.21"}, "bader_charges_e": {"O106": -1.27, "O120": -1.07, "H124": 0.61, "Ru127": 2.42, "O128": -1.04, "sum over the atoms from the gas": -0.52}, "gap_eV": {"r²SCAN+rVV10": 1.01, "HSE06-D3(BJ)": 1.89}, "dipole_e_Å": -0.3, "other_bonds_since_the_reactants": "Zr101–O129 and Zr104–O128 formed, and Zr104–O120 parted"}, {"state": "the path's end", "is": "a minimum", "energy_eV": -1.24, "lengths_Å": {"H124–O128": 0.96, "Ru127–O106": 2.18, "O120–H124": 2.56}, "bonded_neighbours_Å": {"O106": "Ru127 2.18, Zr101 2.18, Zr99 2.23, Zr104 2.40", "O120": "Ru127 1.83, Zr99 2.15", "H124": "O128 0.96", "Ru127": "O130 1.68, O131 1.71, O129 1.73, O120 1.83, O106 2.18, O128 2.19", "O128": "H124 0.96, Zr104 2.14, Ru127 2.19"}, "bader_charges_e": {"O106": -1.26, "O120": -0.93, "H124": 0.58, "Ru127": 2.47, "O128": -1.18, "sum over the atoms from the gas": -0.63}, "gap_eV": {"r²SCAN+rVV10": 1.33, "HSE06-D3(BJ)": 2.2}, "dipole_e_Å": -0.4, "other_bonds_since_the_reactants": "Zr104–O128 and O120–Ru127 formed, and Zr104–O120 and Ru127–O128 parted"}], "vibrations_at_its_top": {"method": "r²SCAN+rVV10, harmonic, with imaginary wavenumbers written as negative", "moving_atoms": "H2O6Ru", "zero_point_energy_less_the_reactants_eV": -0.08, "wavenumbers_per_cm": [3577, 1813, 1257, 959, 890, 871, 821, 729, 562, 543, 520, 500, 497, 449, 413, 404, 378, 332, 321, 281, 188, 155, 111, 95, 63, 42, -1262]}, "positions_Å": {"the saddle": "Zr99 2.01 5.77 14.33; Zr101 4.60 3.26 14.42; Zr104 5.13 7.36 14.77; O106 4.09 5.30 14.96; O120 2.35 6.53 16.33; H124 3.37 7.24 16.61; Ru127 3.70 5.21 17.11; O128 4.48 7.00 16.85; O129 5.09 4.22 16.93; O130 3.52 5.50 18.75; O131 2.43 4.13 16.69", "the path's end": "Zr99 2.02 5.77 14.29; Zr101 4.60 3.25 14.41; Zr104 5.12 7.38 14.80; O106 4.05 5.25 15.08; O120 2.23 6.25 16.37; H124 4.07 7.83 17.18; Ru127 3.52 5.24 17.19; O128 4.62 7.11 16.86; O129 5.11 4.59 17.21; O130 3.33 5.84 18.76; O131 2.63 3.78 17.08"}, "notes_on_the_results": {"doubts": ["By the path's end, Zr104–O128 and O120–Ru127 formed, and Ru127–O128 parted too. The energies include that."]}}], "rates": {"about": "Rates are by transition-state theory, from each named method's energies on r²SCAN+rVV10's structures, with a value for each temperature. The spread is the range of the methods' logarithms. rev-vdW-DF2 and optB88-vdW are close kin, so their agreement shows little. Gases are ideal, with their translation, rigid rotation, symmetry number and spin. Calculated vibrations are r²SCAN+rVV10's harmonic ones, of the whole molecule and of the surface's light atoms that it engages. A small imaginary one counts as real, and any under 50 cm⁻¹ is raised to that. Every site is taken to cover 0.2 nm², to match the calculated one, to ignore its neighbours and to trap each molecule that strikes it while it's empty. Desorption follows from that by detailed balance. “At once” marks a constant over kT/h, about 10¹³ s⁻¹, where this theory fails and no spread is given. A reaction's rate is how fast an unreacted site is converted for good, if that were its only reaction. A product can fall back until its by-product leaves, or until a further step uses it up, which is assumed to take a second. Only the time that a site spends unreacted is counted, so a rate can exceed that step's. The rate includes the wait for a molecule, so it can't exceed the collisions, and methods that all reach that limit may still differ on the barrier. Tunnelling, other conformers and a weakly bound molecule's free gliding are left out, so the spread isn't the whole error. These are single steps on an ideal face, and not rates of growth.", "celsius": [150, 250, 350, 450], "gas_pressure_Pa": 10, "log10_collisions_with_a_site_per_second": [4.3, 4.3, 4.2, 4.2], "the_whole_molecule": {"vibrations": "calculated", "entropy_of_adsorption_J_per_mol_K_at_250_C_and_1_bar": -179, "desorption": {"log10_prefactor_per_second_at_250_C": 17.4, "arrhenius_activation_energy_eV_at_250_C": {"r²SCAN+rVV10": 1.35, "rev-vdW-DF2": 0.99, "optB88-vdW": 1.13, "HSE06-D3(BJ)": 1.21}, "log10_rate_constant_per_second": {"r²SCAN+rVV10": [1.2, 4.3, 6.4, 7.9], "rev-vdW-DF2": [5.5, 7.8, 9.3, 10.4], "optB88-vdW": [3.9, 6.5, 8.2, 9.4], "HSE06-D3(BJ)": [2.9, 5.7, 7.6, 8.9], "spread": [4.3, 3.5, 2.9, 2.5]}}, "log10_share_of_sites_taken_if_it_did_not_react": {"r²SCAN+rVV10": [0.0, -0.3, -2.2, -3.7], "rev-vdW-DF2": [-1.3, -3.6, -5.1, -6.2], "optB88-vdW": [-0.1, -2.2, -4.0, -5.2], "HSE06-D3(BJ)": [0.0, -1.5, -3.4, -4.7], "spread": [1.3, 3.3, 2.9, 2.5]}}, "reactions": [{"equation": "O–H* + RuO₄ → O–RuO₃(OH)*", "note": "By r²SCAN+rVV10 at 150 °C its product mostly falls back, so its rate rests on the assumed further step, and would be higher if that is quicker.", "vibrations": "calculated", "over_its_transition_state_from_the_bound_molecule": {"log10_prefactor_per_second_at_250_C": 13.2, "arrhenius_activation_energy_eV_at_250_C": {"r²SCAN+rVV10": 0.92, "rev-vdW-DF2": 0.86, "optB88-vdW": 0.89, "HSE06-D3(BJ)": 1.0}, "log10_rate_constant_per_second": {"r²SCAN+rVV10": [2.3, 4.4, 5.8, 6.8], "rev-vdW-DF2": [3.0, 5.0, 6.3, 7.3], "optB88-vdW": [2.7, 4.7, 6.1, 7.1], "HSE06-D3(BJ)": [1.3, 3.6, 5.1, 6.3], "spread": [1.7, 1.4, 1.2, 1.0]}}, "log10_reverse_rate_constant_per_second": {"r²SCAN+rVV10": [4.4, 6.0, 7.1, 7.9], "rev-vdW-DF2": [4.8, 6.3, 7.4, 8.1], "optB88-vdW": [4.3, 6.0, 7.1, 7.9], "HSE06-D3(BJ)": [3.3, 5.1, 6.4, 7.3], "spread": [1.5, 1.2, 1.0, 0.8]}, "log10_rate_of_first_reaching_its_product_per_site_per_second": {"r²SCAN+rVV10": [2.3, 3.8, 3.5, 3.1], "rev-vdW-DF2": [1.8, 1.4, 1.2, 1.0], "optB88-vdW": [2.5, 2.5, 2.1, 1.8], "HSE06-D3(BJ)": [1.3, 2.1, 1.8, 1.5], "spread": [1.2, 2.4, 2.3, 2.1]}, "log10_rate_per_site_per_second": {"r²SCAN+rVV10": [-2.1, -2.0, -3.5, -4.8], "rev-vdW-DF2": [-3.0, -4.9, -6.2, -7.1], "optB88-vdW": [-1.8, -3.5, -5.0, -6.1], "HSE06-D3(BJ)": [-2.0, -3.0, -4.6, -5.7], "spread": [1.2, 2.9, 2.7, 2.3]}}]}, "notes_on_the_results": {"doubts": ["Every OH bridges two Zr, whereas half of those on the like face of HfO₂ are terminal, so the two differ in their sites as well as their cation.", "The face has rearranged under the bound molecule, in that 1 of its Zr–O bonds parted. The binding includes that, and no barrier to it was searched for."]}, "run_times": ["placing of the adsorbate's starts, by geometry alone: 2 s on 4 vCPUs (Intel Xeon).", "relaxations with a learned potential, and not DFT, 2 runs (131 atoms): 3 to 22 s each on one shared H100.", "anneals by molecular dynamics, and relaxations with a learned potential, and not DFT, 2 runs (131 atoms): 37 to 65 s each on one shared H100.", "search for poses with the learned potential PET-MAD-S 1.6.0 and D3 (131 atoms): 1,079 s on 16 vCPUs (AMD EPYC).", "r²SCAN+rVV10 relaxation, with the learned potential PET-MAD choosing the steps, 9 runs (126 to 131 atoms): 43 to 207 s each on 16 vCPUs (AMD EPYC).", "r²SCAN+rVV10 single point, with a search for lower electronic states, 7 runs (126 to 131 atoms): 80 to 188 s each on 16 vCPUs (AMD EPYC).", "r²SCAN+rVV10 relaxation of a molecule in the DFT code, with the learned potential PET-MAD choosing the steps (5 atoms): 27 s on 8 vCPUs (AMD EPYC).", "r²SCAN+rVV10 single point of a molecule in the DFT code, with a search for lower electronic states (5 atoms): 35 s on 8 vCPUs (AMD EPYC).", "search for the step's paths with the learned potential PET-MAD and D3(BJ) (131 atoms): 4,974 s on 16 vCPUs (AMD EPYC).", "first guesses at the step's saddles with the learned potential PET-MAD and D3(BJ) (131 atoms): 355 s on 16 vCPUs (Intel Xeon).", "searches for saddles and their ends with a learned potential, and not DFT, 3 runs (131 atoms): 29 to 200 s each on one shared H100.", "turning groups about their bonds, with no energies: 2 s on 4 vCPUs (Intel Xeon).", "checks of the proposed structures with the learned potential PET-MAD and D3(BJ) (131 atoms): 855 s on 8 vCPUs (AMD EPYC).", "r²SCAN+rVV10 search for saddles and their ends in the DFT code, with the learned potential PET-MAD choosing the steps (131 atoms): 2,928 s on 16 vCPUs (AMD EPYC).", "rev-vdW-DF2 single point of a molecule in the DFT code, with a search for lower electronic states (5 atoms): 14 s on 8 vCPUs (AMD EPYC).", "optB88-vdW single point of a molecule in the DFT code, with a search for lower electronic states (5 atoms): 13 s on 8 vCPUs (AMD EPYC).", "HSE06-D3(BJ) single point of a molecule in the DFT code, with a search for lower electronic states (5 atoms): 16 s on 8 vCPUs (AMD EPYC).", "rev-vdW-DF2 single point, with a search for lower electronic states, 2 runs (126 to 131 atoms): 68 to 188 s each on 16 vCPUs (AMD EPYC, Intel Xeon).", "optB88-vdW single point, with a search for lower electronic states, 2 runs (126 to 131 atoms): 56 to 215 s each on 16 vCPUs (AMD EPYC, Intel Xeon).", "HSE06-D3(BJ) single point, with a search for lower electronic states, 2 runs (126 to 131 atoms): 18 to 23 s each on one H200.", "rev-vdW-DF2 single points on 3 structures in the DFT code, with a search for lower electronic states (131 atoms): 633 s on 16 vCPUs (Intel Xeon).", "optB88-vdW single points on 3 structures in the DFT code, with a search for lower electronic states (131 atoms): 340 s on 16 vCPUs (AMD EPYC).", "HSE06-D3(BJ) single points on 3 structures in the DFT code, with a search for lower electronic states (131 atoms): 97 s on one H200.", "r²SCAN+rVV10 force constants by finite differences in the DFT code, 6 runs (126 to 131 atoms): 315 to 836 s each on 16 vCPUs (AMD EPYC, Intel Xeon).", "r²SCAN+rVV10 force constants by finite differences in the DFT code (5 atoms): 96 s on 8 vCPUs (AMD EPYC)."]}